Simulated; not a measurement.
{"formula": "KNaPtF6", "space_group": "P312", "property": "spin–orbit splittings at the band edges", "method": {"name": "r²SCAN with spin–orbit coupling", "program": "dft", "known_error": "In our tests on 11 semiconductors with no atom heavier than tellurium, r²SCAN's split-off energies were typically 5% under the measured ones (in Carrier and Wei, arXiv:cond-mat/0403409), while its gaps are usually too narrow, and its spin splittings have had only one test against measurement (Sakano et al., arXiv:1205.3005)."}, "notes": ["The bands, and so the gap, were made self-consistent with spin–orbit coupling, with no atom moved.", "Coordinates of k are in the reciprocal axes of the conventional cell.", "The remaining notes are on the crystal's structure and ground state.", "In our tests on compounds of Rh, Ir, Pd, Pt or Au with oxygen or a halogen, the gap in r²SCAN was typically 30 to 50% narrower than HSE06's, which may itself be too wide.", "With spin–orbit coupling a gap in r²SCAN is usually too narrow, so it needn't be nearer the real one than the gap without."], "values": {"r²SCAN_gap_without_the_coupling_eV": 3.37, "r²SCAN_gap_with_the_coupling_eV": 3.1, "valence_top_at": "near k = (0.67, −0.33, 0.33)", "conduction_bottom_at": "near k = (0.67, −0.33, 0.25)", "valence_split_off_energy_eV": 0.69, "valence_spin_splitting_meV": 6, "conduction_spin_splitting_meV": 29}, "structure": {"cell": {"a": 5.666, "c": 5.498}, "sites": [["K", "1a", 0, 0, 0], ["Na", "1d", "1/3", "2/3", 0.5], ["Pt", "1f", "2/3", "1/3", 0.5], ["F", "6l", 0.386, 0.0454, 0.6987]], "relaxed_in": "r²SCAN", "starting_structure": "a calculated one from the Alexandria database"}, "ground_state": {"method": "r²SCAN", "program": "dft", "energy_above_hull_meV_per_atom": 20, "magnetic_order": "none"}, "notes_on_the_results": {"notes": ["Without the coupling, the valence edge at L has three levels within 190 meV. With it, the second pair of levels there lies 644 meV lower than the first, and the third 769 meV lower. That fits one threefold level which the crystal field has split, with a split-off energy of 694 meV, though the levels' orbitals weren't examined. The coupling has the reverse of its sign in p orbitals, so papers often give this energy a minus sign.", "Without the coupling, the conduction edge isn't a threefold level that lies clear of the other bands, so it gets no split-off energy.", "Spins at the valence edge: the band's two branches lie 6.2 meV apart. The edge is a valley away from the k-points at which time reversal makes them meet, so it has no linear coefficient.", "Spins at the conduction edge: the band's two branches lie 29 meV apart, with their spins along [0 0 1]. The edge is a valley away from the k-points at which time reversal makes them meet, so it has no linear coefficient."]}, "run_times": {"this_property": ["r²SCAN+SOC single point with band energies (9 atoms, 80 k-points, with a search for the band edges over many further k-points): 12 s on 16 vCPUs (AMD EPYC)."]}}